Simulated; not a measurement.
{"formula": "BaCuScTe2Se", "space_group": "Cmcm", "property": "point defect", "of": {"defect": "K on Ba's site"}, "method": {"name": "HSE06 supercell at one k-point, with the atoms held where r²SCAN+rVV10 left them after a search in PBEsol, and corrected for its size", "program": "VASP 6.6.1, with our DFT code for the band gap and the permittivities, and pydefect 0.10.1 for the correction"}, "notes": ["Charges from +1 to −1 were calculated, in a supercell of 48 atoms whose images lie 9.6 Å apart. There, at one mean-value k-point, away from Γ, VASP relaxed eight defect structures with PBEsol, and then, with r²SCAN+rVV10, the best at each charge that the defect held. A relaxation stops, often at its first step in the second functional, once it is predicted to gain under 4 meV more in the first or 8 meV in the second, and that gain is counted. One that runs out of steps may have up to 50 meV left. The size correction (after Kumagai and Oba) uses a static permittivity of 15 to 25 by axis.", "Only the nearest neighbours are listed, so longer bonds may be left out.", "A shallow level's depth isn't the hybrid's own, since the model takes its mass and permittivity from the study in r²SCAN.", "The remaining notes are on the crystal's structure and ground state.", "r²SCAN+rVV10 puts Cu's and Ag's filled d levels too high, so such a compound's gap is typically 0.6 to 1.1 eV too narrow, and can close.", "With spin–orbit coupling a gap in r²SCAN+rVV10 is usually too narrow, so it needn't be nearer the real one than the gap without."], "caution": "Some of these results are doubtful; see the notes after them.", "structure": {"cell": {"a": 4.225, "b": 14.522, "c": 10.556}, "sites": [["Ba", "4c", 0, 0.2656, 0.25], ["Cu", "4c", 0, 0.5277, 0.25], ["Sc", "4a", 0, 0, 0], ["Te", "8f", 0, 0.3652, 0.5535], ["Se", "4c", 0, 0.9393, 0.25]], "relaxed_in": "r²SCAN+rVV10", "starting_structure": "a calculated one from the Open Quantum Materials Database"}, "values": {"host_band_gap_eV": 1.01, "stable_charges": [0, -1], "transition_levels": [{"charges": "0/-1", "above_valence_band_eV": 0.01, "below_conduction_band_eV": 1.0, "kind": "shallow acceptor"}]}, "ground_state": {"method": "r²SCAN+rVV10", "program": "our DFT code", "energy_above_hull_meV_per_atom": 4, "magnetic_order": "none"}, "notes_on_the_results": {"notes": ["VASP then ran HSE06 on two of the defect's structures and on the perfect cell, with the atoms held. Those are the states that were stable in r²SCAN or might become so, and the hybrid hasn't tested any other charge. The valence-band top is the perfect cell's highest level, moved by r²SCAN's step from its k-point to the true top, and the gap of 1.0 eV is HSE06's by our DFT code. These values leave out spin–orbit coupling, which narrows the ground state's gap by 0.14 eV.", "As the Fermi level rises through the gap, the defect's charge goes from 0 to −1. (0/−1) is shallow: no deeper state of its hole was found, and a hydrogen-like model with a calculated band mass of 0.4 free-electron masses binds it by roughly 0.015 eV. No positive state was found to be stable in the gap.", "Counting from the valence-band top, the study from r²SCAN+rVV10's energies, in the same gap, has (0/−1) shallow, about 0.015 eV from the valence-band top by a hydrogen-like model.", "At a charge of −1, it has 2 Se at 3.32 Å, 6 Te at 3.50 Å and 1 Cu at 3.88 Å, where Ba had 2 Se at 3.29 Å, 6 Te at 3.52 Å and 1 Cu at 3.81 Å.", "In HSE06 some of the charge is in a band at a charge of 0, so that state is left out.", "These further numbers aren't settled. A state at a charge of 0 isn't counted, since some of the charge is in a band. If it is counted, then by HSE06's own states, at 0 and −1, (0/−1) lies 0.06 eV inside the valence band. The energy of so spread a hole depends on the cell. At its one k-point, the perfect crystal's highest filled level lies 0.30 eV below the valence-band top, and the hole gains up to 0.10 eV by exchange with itself."], "on_the_method": {"known_error": "Only two deep acceptors' levels were checked, which were 0.06 and 0.13 eV deeper than measured."}}, "run_times": {"this_property": ["Our DFT code, r²SCAN single point, 2 runs (12 atoms): 16 s (48 k-points) and 30 s (144 k-points) on 4 vCPUs (AMD EPYC).", "Our DFT code, r²SCAN single point with band energies (12 atoms, 96 k-points, bands at 99 k-points): 16 s on 16 vCPUs (AMD EPYC).", "Our DFT code, r²SCAN single point with band energies (12 atoms, 96 k-points, bands at 8 k-points): 22 s on 4 vCPUs (AMD EPYC).", "Our DFT code, HSE06 single point with band energies (12 atoms, 81 k-points, bands at 1 k-point): 3.4 min on 16 vCPUs (AMD EPYC).", "Our DFT code, HSE06 single point (12 atoms, 81 k-points): 3.7 min on 16 vCPUs (AMD EPYC).", "Our DFT code, r²SCAN single point with band energies (12 atoms, 81 k-points, bands at 4 k-points): 14 s on 4 vCPUs (Intel Xeon).", "Our DFT code, r²SCAN DFPT Γ-point phonons, permittivity and Born charges with their ground state (12 atoms, 96 k-points, 324-point k-mesh for the density and further k-points of its own for the field's response): 3.1 min on 16 vCPUs (AMD EPYC).", "pydefect, finite-size charge corrections, 8 runs: 2 to 3 s each on 4 vCPUs (AMD EPYC), summing to 18 s.", "Its runs, timed or not, include those on the perfect crystal, and the semilocal search for the defect's structures."]}}